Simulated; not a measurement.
{"formula": "Al2TeS2", "space_group": "I4_1md", "property": "second-order optical susceptibility", "method": {"name": "r²SCAN perturbation theory to third order, for the electrons at low frequency with the ions held, on the structure from r²SCAN+rVV10", "program": "The DFT code for the response for the crystal's structure, with our own scripts for the figures over directions", "known_error": "In our tests on 17 crystals with gaps over 1.5 eV in r²SCAN, a main entry was typically 15% from the one measured with infrared light and at worst 3 times it, in NaNO₂, and small entries were far rougher."}, "notes": ["The response has local fields but no excitons, and keeps r²SCAN's own gap, which is about 3.1 eV on its k-mesh, though a mesh can miss the band edges.", "d is half of χ⁽²⁾, in Voigt's notation with x, y and z along a, b and c. Symmetry, and Kleinman's at low frequency, gives the entries that aren't listed, and all change sign in the inverted crystal.", "A powder's d is Kurtz and Perry's root mean square over orientations, which ignores phase matching. The largest d is a size, without its sign.", "The values leave out spin–orbit coupling.", "The remaining notes are on the crystal's structure and ground state.", "The gap in r²SCAN+rVV10 is typically 20 to 30% too narrow, by our tests."], "structure": {"cell": {"a": 7.061, "c": 10.098}, "sites": [["Al", "8b", 0, 0.2178, 0], ["Te", "4a", 0, 0, 0.5903], ["S", "8b", 0, 0.2592, 0.2234]], "relaxed_in": "r²SCAN+rVV10", "starting_structure": "a calculated one, made by putting other elements into a structure from the Materials Project or the Crystallography Open Database and relaxing it with the learned potential PET-OMat"}, "values": {"powder_d_pm_per_V": 1.21, "largest_d_with_pump_and_harmonic_polarised_alike_pm_per_V": 1.33, "light_polarised_for_that_d": "at θ = 59° from z, at any φ", "d_pm_per_V": {"d31": -1.3, "d33": 1.01}, "refractive_indices_for_light_polarised": {"across c": 2.302, "along c": 2.25}, "miller_ratio_pm_per_V": 0.016}, "ground_state": {"method": "r²SCAN+rVV10", "program": "dft", "energy_above_hull_meV_per_atom": 0, "magnetic_order": "none"}, "notes_on_the_results": {"notes": ["Miller's ratio is the powder's d over the cube of the mean linear susceptibility. The run bounds its own numerical error at 0.01 pm/V in an entry of d, which leaves out the errors of the cutoff and the PAW data.", "The structure was relaxed with older ones."]}, "run_times": {"this_property": ["r²SCAN DFPT Raman tensors and χ⁽²⁾ with their ground state (10 atoms, 3×3×3 k-mesh, further k-points of its own for the field's response): 34 s on 16 vCPUs (Intel Xeon)."]}}